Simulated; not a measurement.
{"material": "amorphous SiO₂/largely crystalline HfO₂ with an oxide layer of 75% W and 25% Nb", "family": "dipole layers between amorphous silica and largely crystalline hafnia", "design": {"dopant": "W", "codopant": "Nb", "share": 25}, "added_cations_1e14_per_cm2": {"Nb": 1.81, "W": 5.44}, "method": "Learned potentials made this structure. NEP89 quenched the two films, and PET-MAD relaxed them, and then, with every mass set to 25 u, melted the middle of the stack at 5000 K, held it at 3200 K for 4.5 ps, cooled it to 1400 K in 9 ps and then to 100 K, and relaxed it. r²SCAN at 500 eV (PAW, Γ point, dipole correction) then relaxed it for up to 12 steps, towards 0.12 eV/Å. Atoms tagged 0 stayed where the potentials put them, and those tagged 2 moved as one body. The undoped stacks' and crystalline oxides' values were calculated beforehand in the DFT code, with the same PAW files. A threshold shift is the vacuum step of a blank, which is the same stack with a layer of HfO₂, less this stack's.", "check_against_measurements": "This method missed its check: for six elements, differences between mean shifts were 0.32 V off, where 0.25 was allowed and predicting no change gives 0.44. That supports a large change's direction, and not its size. The other quantities are unchecked. No measured shift was compared for Nb. No measured shift was compared for W.", "limits": "There is no silicon channel, gate metal or fixed charge, and the layer was put at the interface by hand. The potentials have no explicit long-range electrostatics. PET-MAD's energies favour large dipoles more than r²SCAN's do, so it probably exaggerates differences between layers. The slab's free faces can set its gap. The melt's height is fixed by an assumed volume for each oxide, which the added thickness mostly repeats.", "note": "This is one small glass. Its step scatters from glass to glass by 0.6 to 1.2 V, depending on the layer, so only the mean of many is a prediction. A state's shares are as the DFT code divides it among the atoms, and another division would give other shares.", "zero_of_the_shifts": "The blank only adds HfO₂ to HfO₂, which should shift nothing, yet its vacuum step lies 0.26 ± 0.05 V from that of the stack with no layer, for an unknown cause. So the zero of these shifts is unsure by about that much, and those from the blank were mostly more negative than the measured ones. This layer's mean shift is negative from the blank and positive from the stack with no layer, so the calculation doesn't show which way it moves a threshold.", "threshold_shift_of_all_cells_V": {"mean": -0.154, "standard_error": 0.077, "cells": 127, "mean_from_the_stack_with_no_layer": 0.11}, "r2SCAN": {"vacuum_step_hafnia_less_silica_eV": -2.111, "slab_gap_eV": 3.158, "highest_filled_state_shares": {"O": 0.95, "Si": 0.0, "Hf": 0.04, "Nb": 0.0, "W": 0.01}, "lowest_empty_state_shares": {"O": 0.37, "Si": 0.0, "Hf": 0.06, "Nb": 0.07, "W": 0.49}, "threshold_shift_V": 0.489, "largest_force_left_eV_per_angstrom": 0.743, "dopants": {"Nb": {"effective_coordination_number": 4.8, "oxygen_bond_angstrom": 1.937, "share_of_its_oxygens_on_Si": 0.0, "share_of_its_oxygens_on_Hf": 0.73}, "W": {"effective_coordination_number": 4.75, "oxygen_bond_angstrom": 1.861, "share_of_its_oxygens_on_Si": 0.0, "share_of_its_oxygens_on_Hf": 0.68}}, "Si_O_Si_bridges": 47, "oxygens_on_one_Si": 2, "O_O_bonds": 0}, "structure_from_the_learned_potentials": {"cell_angstrom": [10.5, 10.5, 30.0], "elements": "O Si O Si O O O Si Si Si Si O O O O O O O Si O O O O O O O O Si Si O O O Si Si Si Si O O O O O Si O Si Si O O Si O O O Si Si Si O O Si O O O O O O O O O O Si Si O O Si O O O O Hf O Hf O Hf O O O O O O O Hf O O O O Hf O Hf Hf Hf Hf Hf O O O O O O O O Hf Hf O O O O O O O O Hf Hf O O Hf O Hf O O Hf O Hf O Hf O O Hf O Hf O Hf Hf O Hf O O O Nb O O O W O O W W O O O O Nb O O O W O O W O W O O O O O O O", "tags": "1110001101110111100011001101110100101100111100011110000000010000010000011221121111111212211212212211222212111121112221121222222221121121221211221111111111111111111111111111111", "positions_angstrom": [[8.579, 6.205, 11.661], [3.548, 2.62, 12.862], [6.531, 2.428, 9.86], [8.991, 2.382, 6.137], [5.299, 9.043, 7.036], [9.316, 6.219, 5.051], [0.885, 7.16, 13.414], [8.873, 0.903, 11.518], [4.609, 7.704, 7.619], [2.139, 4.885, 11.122], [6.437, 2.654, 11.496], [1.811, 9.436, 9.239], [9.418, 9.768, 7.399], [10.398, 1.463, 11.803], [7.184, 5.329, 9.582], [3.078, 6.252, 11.138], [4.402, 5.146, 9.283], [3.86, 3.095, 7.925], [1.38, 1.75, 6.496], [6.755, 5.609, 5.044], [2.914, 3.792, 11.968], [4.536, 7.697, 9.25], [10.026, 8.776, 5.05], [5.055, 3.831, 5.785], [6.751, 4.201, 11.895], [8.647, 0.982, 9.882], [8.08, 2.36, 7.491], [4.459, 6.431, 10.282], [10.1, 6.077, 10.956], [0.654, 7.315, 10.83], [10.437, 7.407, 7.249], [7.674, 1.819, 12.146], [5.292, 5.45, 5.717], [2.692, 6.386, 6.068], [2.419, 0.454, 9.03], [8.342, 5.941, 8.677], [5.752, 6.526, 11.295], [9.748, 5.632, 9.433], [0.071, 2.704, 6.41], [8.96, 0.892, 5.433], [1.99, 4.342, 9.584], [1.415, 0.85, 11.778], [0.594, 4.998, 11.655], [0.83, 8.862, 10.428], [9.948, 10.167, 5.901], [8.339, 5.241, 7.236], [8.464, 3.611, 5.218], [7.505, 1.546, 8.846], [8.703, 9.99, 12.329], [1.186, 9.732, 11.732], [2.457, 9.709, 17.584], [4.161, 2.634, 6.403], [5.199, 0.071, 7.551], [8.218, 5.172, 5.617], [0.951, 0.298, 5.898], [2.693, 2.35, 5.731], [10.4, 7.28, 5.618], [2.547, 5.174, 7.161], [3.906, 0.121, 8.53], [9.9, 9.023, 9.699], [8.208, 7.57, 8.518], [5.4, 6.366, 7.084], [3.919, 6.022, 5.034], [6.625, 0.3, 8.259], [1.715, 1.569, 8.06], [2.267, 1.213, 10.441], [4.995, 1.237, 6.425], [9.597, 8.398, 8.249], [3.162, 4.442, 8.489], [3.12, 7.67, 6.962], [1.366, 6.71, 5.217], [7.094, 5.596, 11.178], [8.51, 0.35, 15.328], [1.839, 9.712, 24.962], [1.84, 6.214, 24.966], [0.426, 0.554, 16.595], [4.113, 4.304, 20.837], [1.837, 2.712, 24.962], [8.203, 9.297, 14.112], [0.294, 6.205, 21.327], [8.515, 7.542, 16.99], [2.888, 9.653, 20.754], [5.334, 2.719, 21.246], [5.415, 6.165, 21.228], [2.832, 6.244, 21.389], [4.244, 4.464, 22.952], [3.034, 7.428, 19.203], [9.494, 4.47, 22.951], [2.99, 7.963, 24.538], [0.194, 9.743, 21.28], [8.437, 7.514, 19.057], [9.497, 7.962, 22.953], [2.7, 1.088, 15.946], [2.986, 0.962, 24.535], [6.765, 0.965, 23.149], [1.391, 9.77, 19.395], [0.404, 9.712, 23.433], [5.655, 6.214, 23.437], [9.452, 7.931, 20.788], [6.875, 6.208, 19.627], [9.49, 0.969, 22.95], [1.519, 4.464, 23.148], [9.53, 9.716, 24.901], [9.528, 2.717, 24.902], [5.36, 9.819, 21.345], [9.532, 6.214, 24.908], [4.967, 10.291, 16.696], [0.884, 3.358, 17.024], [6.677, 10.04, 19.68], [9.459, 4.632, 20.809], [6.769, 4.465, 23.146], [8.218, 6.244, 21.202], [9.634, 9.122, 17.265], [0.214, 5.08, 19.217], [4.24, 0.964, 22.952], [7.091, 6.214, 24.965], [4.281, 9.715, 24.91], [7.704, 1.364, 20.302], [2.564, 3.566, 16.009], [8.236, 0.964, 24.534], [9.635, 5.835, 16.538], [4.281, 6.212, 24.906], [8.24, 7.963, 24.536], [1.524, 7.963, 23.146], [2.986, 4.462, 24.536], [7.088, 2.716, 24.963], [6.771, 7.962, 23.148], [5.651, 2.715, 23.436], [7.09, 9.713, 24.963], [3.875, 1.148, 20.889], [1.348, 5.132, 15.092], [5.652, 9.713, 23.437], [10.126, 2.686, 21.182], [4.983, 0.694, 19.125], [0.401, 2.714, 23.433], [2.664, 4.765, 19.348], [8.238, 4.464, 24.536], [1.515, 0.963, 23.146], [9.755, 4.16, 17.654], [0.403, 6.215, 23.436], [2.537, 1.079, 19.14], [4.252, 8.03, 20.82], [4.246, 7.97, 22.955], [4.278, 2.714, 24.905], [4.933, 7.089, 15.918], [5.274, 8.866, 15.411], [10.203, 0.514, 19.164], [5.001, 2.243, 12.175], [7.12, 8.618, 16.009], [9.154, 0.504, 17.03], [9.215, 7.645, 14.842], [7.634, 10.452, 17.994], [3.7, 0.844, 17.66], [0.498, 6.719, 15.0], [5.892, 4.26, 16.093], [1.359, 7.947, 16.01], [0.656, 9.949, 14.335], [6.848, 6.38, 17.51], [9.348, 0.906, 20.835], [3.405, 5.182, 16.822], [3.375, 9.284, 14.862], [8.919, 2.3, 17.356], [1.801, 6.23, 19.886], [8.221, 9.539, 20.899], [0.608, 7.852, 19.48], [1.799, 9.908, 15.618], [2.438, 1.389, 12.917], [5.197, 5.489, 17.022], [2.834, 2.8, 21.126], [6.185, 9.213, 13.811], [8.216, 4.5, 19.242], [3.912, 2.588, 17.381], [5.252, 5.001, 18.883], [5.839, 8.117, 19.514], [3.604, 3.169, 14.366]]}, "structure_after_r2SCAN": {"cell_angstrom": [10.5, 10.5, 30.0], "elements": "O Si O Si O O O Si Si Si Si O O O O O O O Si O O O O O O O O Si Si O O O Si Si Si Si O O O O O Si O Si Si O O Si O O O Si Si Si O O Si O O O O O O O O O O Si Si O O Si O O O O Hf O Hf O Hf O O O O O O O Hf O O O O Hf O Hf Hf Hf Hf Hf O O O O O O O O Hf Hf O O O O O O O O Hf Hf O O Hf O Hf O O Hf O Hf O Hf O O Hf O Hf O Hf Hf O Hf O O O Nb O O O W O O W W O O O O Nb O O O W O O W O W O O O O O O O", "tags": "1110001101110111100011001101110100101100111100011110000000010000010000011221121111111212211212212211222212111121112221121222222221121121221211221111111111111111111111111111111", "positions_angstrom": [[8.542, 6.196, 11.706], [3.641, 2.683, 12.826], [6.574, 2.442, 9.828], [8.991, 2.382, 6.137], [5.299, 9.043, 7.036], [9.316, 6.219, 5.051], [1.933, 7.266, 13.397], [8.964, 0.99, 11.466], [4.609, 7.704, 7.619], [2.143, 4.92, 11.111], [6.469, 2.648, 11.455], [1.819, 9.462, 9.328], [9.418, 9.768, 7.399], [10.465, 1.632, 11.734], [7.204, 5.316, 9.594], [3.025, 6.315, 11.041], [4.405, 5.146, 9.278], [3.86, 3.095, 7.925], [1.38, 1.75, 6.496], [6.755, 5.609, 5.044], [2.979, 3.903, 12.008], [4.562, 7.71, 9.244], [10.026, 8.776, 5.05], [5.055, 3.831, 5.785], [6.752, 4.187, 11.893], [8.701, 1.004, 9.841], [8.08, 2.36, 7.491], [4.45, 6.444, 10.258], [10.064, 6.132, 11.02], [0.523, 7.446, 11.124], [10.437, 7.407, 7.249], [7.714, 1.824, 12.102], [5.292, 5.45, 5.717], [2.692, 6.386, 6.068], [2.432, 0.469, 9.046], [8.342, 5.941, 8.677], [5.725, 6.501, 11.293], [9.762, 5.725, 9.476], [0.071, 2.704, 6.41], [8.96, 0.892, 5.433], [1.996, 4.321, 9.595], [1.467, 0.974, 11.769], [0.606, 5.059, 11.675], [0.803, 8.928, 10.514], [9.948, 10.167, 5.901], [8.339, 5.241, 7.236], [8.464, 3.611, 5.218], [7.525, 1.539, 8.827], [8.962, 10.084, 12.287], [1.177, 9.866, 11.77], [3.112, 9.806, 17.691], [4.161, 2.634, 6.403], [5.199, 0.071, 7.551], [8.218, 5.172, 5.617], [0.951, 0.298, 5.898], [2.693, 2.35, 5.731], [10.4, 7.28, 5.618], [2.547, 5.174, 7.161], [3.906, 0.121, 8.53], [9.919, 9.013, 9.69], [8.208, 7.57, 8.518], [5.4, 6.366, 7.084], [3.919, 6.022, 5.034], [6.625, 0.3, 8.259], [1.715, 1.569, 8.06], [2.337, 1.274, 10.436], [4.995, 1.237, 6.425], [9.597, 8.398, 8.249], [3.162, 4.442, 8.489], [3.12, 7.67, 6.962], [1.366, 6.71, 5.217], [7.076, 5.587, 11.186], [9.21, 0.511, 15.226], [2.665, 9.944, 24.963], [2.666, 6.446, 24.968], [1.169, 0.931, 16.439], [4.913, 4.516, 20.839], [2.663, 2.944, 24.964], [8.784, 9.365, 14.112], [1.11, 6.424, 21.344], [9.295, 7.83, 17.003], [3.726, 9.883, 20.832], [6.174, 2.959, 21.24], [6.237, 6.398, 21.226], [3.626, 6.452, 21.416], [5.07, 4.696, 22.954], [3.856, 7.646, 19.241], [10.319, 4.702, 22.953], [3.816, 8.195, 24.539], [0.978, 9.983, 21.304], [9.24, 7.801, 19.031], [10.323, 8.194, 22.954], [3.422, 1.024, 15.978], [3.812, 1.194, 24.536], [7.591, 1.197, 23.151], [2.207, 10.0, 19.501], [1.23, 9.944, 23.434], [6.48, 6.446, 23.438], [10.243, 8.164, 20.792], [7.664, 6.434, 19.614], [10.316, 1.201, 22.951], [2.345, 4.696, 23.149], [10.356, 9.948, 24.902], [10.354, 2.949, 24.904], [6.216, 10.045, 21.333], [10.358, 6.446, 24.91], [5.72, 10.357, 16.761], [1.612, 3.571, 17.195], [7.489, 10.249, 19.608], [10.256, 4.86, 20.816], [7.595, 4.697, 23.148], [9.022, 6.489, 21.177], [10.723, 9.339, 16.936], [0.962, 5.342, 19.228], [5.066, 1.196, 22.954], [7.917, 6.446, 24.967], [5.107, 9.947, 24.912], [8.515, 1.559, 20.165], [3.173, 3.774, 16.041], [9.062, 1.196, 24.536], [10.264, 6.07, 16.638], [5.107, 6.444, 24.907], [9.066, 8.195, 24.538], [2.35, 8.195, 23.148], [3.812, 4.694, 24.538], [7.914, 2.948, 24.965], [7.597, 8.194, 23.15], [6.476, 2.947, 23.438], [7.916, 9.945, 24.964], [4.747, 1.354, 20.866], [1.854, 5.178, 15.072], [6.478, 9.945, 23.439], [10.896, 2.904, 21.164], [5.801, 0.878, 19.094], [1.227, 2.946, 23.435], [3.434, 4.991, 19.352], [9.064, 4.696, 24.537], [2.341, 1.195, 23.147], [10.451, 4.403, 17.683], [1.229, 6.447, 23.438], [3.351, 1.269, 19.142], [5.077, 8.263, 20.829], [5.072, 8.202, 22.957], [5.104, 2.946, 24.906], [5.69, 7.185, 15.913], [5.842, 8.984, 15.409], [11.02, 0.72, 19.152], [5.018, 2.223, 12.061], [7.854, 8.721, 15.923], [9.911, 0.747, 16.888], [9.965, 7.709, 14.662], [8.603, 10.383, 17.925], [4.407, 0.97, 17.594], [1.217, 6.853, 14.855], [6.731, 4.395, 16.142], [2.104, 7.863, 16.05], [1.268, 9.876, 14.396], [7.612, 6.593, 17.516], [10.14, 1.115, 20.801], [4.197, 5.301, 16.772], [3.95, 9.314, 15.06], [9.618, 2.493, 17.261], [2.602, 6.458, 19.906], [9.016, 9.777, 20.901], [1.411, 8.086, 19.526], [2.273, 9.869, 15.795], [2.472, 1.522, 12.918], [5.994, 5.632, 17.032], [3.675, 3.006, 21.104], [6.733, 9.332, 13.83], [8.984, 4.689, 19.273], [4.644, 2.695, 17.257], [6.034, 5.189, 18.904], [6.642, 8.33, 19.506], [3.93, 3.195, 14.313]]}, "run_times": ["melt and quench of 2 cells with the learned potential PET-MAD, 64 runs (175 atoms): 2,221 to 6,387 s each on 4 vCPUs (AMD EPYC, Intel Xeon).", "r²SCAN relaxation, 128 runs (175 atoms): 112 to 1,471 s each on 16 vCPUs (AMD EPYC, Intel Xeon).", "HSE06 single point, 4 runs (175 atoms): 628 to 1,194 s each on 16 vCPUs (AMD EPYC, Intel Xeon)."]}